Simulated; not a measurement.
{"formula": "SrYPd2Ga2", "space_group": "P-3m1", "property": "Bader charges", "method": {"name": "r²SCAN, with Bader's analysis of the density", "program": "our DFT code", "known_error": "In our tests on over 100 crystals, our DFT code's and VASP's mean charges of an element differed by 0.01 e in the median, and by about 0.3 e at most, in perchlorates, where our DFT code's match a calculation with all the electrons."}, "notes": ["A Bader charge is not an oxidation state: in a salt it's usually smaller, and in an alloy it also counts how the atoms share the space.", "Our own script averages the atoms' charges, and gives any maximum of the density on a bond between two like atoms of a non-metal or metalloid to those atoms.", "Electrons between the atoms, as in an electride, count as an atom's unless the density has a maximum there."], "structure": {"cell": {"a": 4.456, "c": 7.745}, "sites": [["Sr", "1a", 0, 0, 0], ["Y", "1b", 0, 0, 0.5], ["Pd", "2d", "1/3", "2/3", 0.2954], ["Ga", "2d", "1/3", "2/3", 0.7134]], "relaxed_in": "r²SCAN", "starting_structure": "a calculated one from the Alexandria database"}, "values": {"mean_charges_e": {"Sr": 1.4, "Y": 1.71, "Pd": -1.26, "Ga": -0.29}, "mean_basin_volumes_Å3": {"Sr": 20.3, "Y": 15.0, "Pd": 27.2, "Ga": 21.7}}, "ground_state": {"method": "r²SCAN", "program": "our DFT code", "energy_above_hull_meV_per_atom": 24, "magnetic_order": "none"}, "run_times": {"this_property": ["Our DFT code, r²SCAN single point with Bader charges (6 atoms, 847 k-points): 19 s on 4 vCPUs (AMD EPYC)."]}}